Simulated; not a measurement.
{"property": "capture of carriers at a defect's level", "host": "β-Si₃N₄", "formula": "Si3N4", "space_group": "P6_3/m", "defect": "Nb on a site of Si", "symbol": "Nb_Si", "level": "(+1/0)", "series": ["Capture at the levels of Nb_Si in β-Si₃N₄", "Capture at the (+1/0) level of Nb_Si in β-Si₃N₄, alone and with a neighbouring defect", "Capture at the (+1/0) level of defects on a site of Si in β-Si₃N₄", "Capture at the (+1/0) level of Nb on a cation's site, in several hosts"], "method": "Every value is calculated by DFT, and not measured, in our plane-wave PAW DFT code. Each is under its method's name: the screened hybrid HSE06; DD-r²SCAN, which is r²SCAN with a share of 1/ε∞ = 0.248 of unscreened exact exchange; the middle-range hybrid HISS; or plain r²SCAN, whose gap is too narrow. The cell has 168 sites, on r²SCAN's lattice, with one mean-value k-point and smooth cutoffs centred on 480 eV (HSE06 and HISS) and 510 eV (DD-r²SCAN and r²SCAN). Each charge's start came from a search of many sites, shapes and spins in r²SCAN and HSE06. HSE06 relaxed those starts. To find two states that a downhill path joins, one charge's structure is then given the other charge and relaxed. Each method relaxed both states at those spins, and followed each along the line through the minima, with closed shells kept unpolarised. Lower electronic states were searched for at both minima's structures, and not at the other points. The points take a looser SCF tolerance than the default, which moved a test's energy by under 0.2 meV. Where the carrier leaves its orbital on the defect, the difference of the two curves is extended as a straight line. Levels have Kumagai and Oba's correction (Phys. Rev. B 89, 195205), and count from that method's own band edges. The ions beyond the cell are added, as a second vibration that a point charge displaces, to the relaxation energies, Huang–Rhys factors, light, barriers and cross-sections. Cross-sections follow Alkauskas, Yan and Van de Walle (Phys. Rev. B 90, 075202), on each method's anharmonic curves. All take HSE06's electron–phonon coupling with the bands within 26 meV of the edge, uncorrected for the cell's charge, and a point charge's Sommerfeld factor at HSE06's harmonic mean mass. That analysis is by our own code. There is no spin–orbit coupling, dispersion term, vibrational entropy or narrowing of the gap by vibrations.", "lab_check": {"result": "This kind missed most of the marks that were set before it was compared with measurements. Only its levels passed. The figures are HSE06's, mostly for Si, Ge and GaN, and no gate oxide or silicon nitride was checked.", "levels": "Passed in HSE06 and DD-r²SCAN, and missed in the other two. 55 of 57 were found, and missed by 0.13 eV on average (10% of the gap), and by up to 0.67. DD-r²SCAN's missed by 0.13, HISS's by 0.18 and r²SCAN's by 0.28. Differences within a host missed by 0.14 eV, which is 90% of their mean size, though those over 0.2 eV had the right sign in 93% of pairs. The only three in oxides (Ga₂O₃ and ZnO) were all about 0.4 eV too shallow (34 to 71% of their depth). HSE06's gaps of GaN and AlN are 8% too narrow, and the other hybrids' 5 to 16% too wide. Oxides' gaps may be further off.", "relaxation_energies": "Missed. 20 were too large by 0.17 eV on average (53% of the measured mean), as an offset and not a factor, and the other hybrids' were larger still. In GaN about 0.07 eV of that comes from how the measured ones are defined. Changes within a host were good to 28%, and those over 0.1 eV had the right sign in 96% of pairs. Ten phonon energies were 37% too low, largely as they leave out the ions beyond the cell.", "light": "Missed. All 16 energies were too low, by 0.45 eV on average (17%; DD-r²SCAN's missed by 12% and HISS's by 11%) and by up to 1.3 in ZnO, though changes over 0.2 eV within a host all had the right sign. Ten widths in GaN were within 11% on average, but their order was unreliable.", "cross_sections": "Missed badly. 30 of 44 got a value. The 16 that release under three times their relaxation energy were off by a median factor of 10, and by up to 10⁵. The other 14 were off by a median factor of about 6,000, and by up to 10¹⁰ or more, nearly all too low, as were all 7 at attractive centres.", "barriers": "Missed. The cross-sections' own had a value for only 11, which missed by 0.02 eV on average, or as much as their size. Of the 16 classical barriers on the curves, 8 were under 0.1 eV, and the rest were 0.12 to 2.3 eV. So a high barrier or a small cross-section here doesn't show that the real capture is slow."}, "known_error": "A random sample, of 69 levels of 25 defects, was repeated in HSE06 in a cell about twice as large, at one k-point. In gaps over 2 eV the levels moved by 0.3% of the gap on average, the relaxation energies by 1.5% of their mean and the barriers by 5% of theirs. In narrower gaps those were 1.3%, 7% and 27%, the last mostly in a few cases. Cross-sections typically moved under twofold, but at worst by over 10⁵ (in Ge). By the later, fuller set of those repeats, about one in nine distances between the minima, and one in seven Huang–Rhys factors, moved by 10% or more. Searching 26 crossings in all coordinates changed their barriers by about 20% of their mean, and lowered 5 by over 0.1 eV. In a small cell, VASP's HSE06 repeated 172 sums of the two relaxation energies to 0.3% of their mean in the wider gaps, and to 0.5% in the narrower. In one more it ended in another electronic state, and was 55% higher. A barrier that rests on an extended curve is rough. Searching 47 defects again, with three times the random moves, found a state that was over 0.1 eV lower at 5 of their 154 stable charges (3%), all in oxides.", "definitions": "Q is the mass-weighted distance along the straight line from the higher charge's minimum (x = 0) to the lower's (x = 1). A charge's relaxation energy is its energy at the other's structure above its own minimum. Its phonon energy is from the cell's curvature along Q about that minimum, and its Huang–Rhys factor counts the phonons in its relaxation. A barrier on the curves is the least classical energy at which the two states meet, with the carrier at its band's edge. Tunnelling or a crossing off the line can make a real activation energy far lower, and a repulsive centre's field adds to it. Marcus's is (released − λ)²/4λ, for the mean relaxation energy λ, where the two are within twofold. A capture is inverted if it releases more than the final charge's relaxation energy. Light's energies are vertical ones, between the level and that band's edge. They're given where they lie in the gap and both charges keep the carrier on the defect, and don't show that it glows. A width is at half height, for a Gaussian. It takes one vibration along the line for all those in the cell, and so is narrower than they would give wherever soft and stiff ones both take part. A cross-section is for direct capture by many phonons alone, into one final structure, and is the coefficient over √(3kT/m), with the density-of-states mass. It leaves out capture through excited or hydrogen-like states, other vibrations, Auger capture and light, so a real one can be far larger. The carrier is taken to be in its band, though many oxides trap holes by themselves. A host's atom between the sites, with an empty site beside it, has sometimes just swung aside by about 1 Å, with its bonds whole. A small v is a vacancy.", "band_gap_eV": {"HSE06": 5.77, "DD-r²SCAN": 6.95, "HISS": 6.62, "r²SCAN": 4.99}, "level_above_valence_band_eV": {"HSE06": 2.55, "DD-r²SCAN": 3.0, "HISS": 2.87, "r²SCAN": 2.05}, "distance_between_the_minima_u½Å": {"HSE06": 1.28, "DD-r²SCAN": 1.23, "HISS": 1.2, "r²SCAN": 1.28}, "longest_move_of_an_atom_Å": {"HSE06": 0.1, "DD-r²SCAN": 0.1, "HISS": 0.09, "r²SCAN": 0.1}, "part_of_each_relaxation_energy_from_ions_beyond_the_cell_eV": 0.21, "states": [{"charge": 1, "net_spin_μB": 0, "structure_in_HSE06": "One Nb lies on a 4-fold site of Si, with 4 N at 1.90 to 1.91 Å.", "relaxation_energy_eV": {"HSE06": 0.72, "DD-r²SCAN": 0.75, "HISS": 0.78, "r²SCAN": 0.69}, "phonon_energy_meV": {"HSE06": 52, "DD-r²SCAN": 56, "HISS": 59, "r²SCAN": 51}, "Huang_Rhys_factor": {"HSE06": 11.0, "DD-r²SCAN": 11.0, "HISS": 11.0, "r²SCAN": 11.0}}, {"charge": 0, "net_spin_μB": 1, "structure_in_HSE06": "One Nb lies on a 4-fold site of Si, with 5 N at 1.94 to 2.76 Å.", "relaxation_energy_eV": {"HSE06": 0.71, "DD-r²SCAN": 0.75, "HISS": 0.77, "r²SCAN": 0.68}, "phonon_energy_meV": {"HSE06": 51, "DD-r²SCAN": 54, "HISS": 57, "r²SCAN": 49}, "Huang_Rhys_factor": {"HSE06": 12.0, "DD-r²SCAN": 12.0, "HISS": 12.0, "r²SCAN": 11.0}}], "electron_capture": {"reaction": "Nb_Si(+1) + e⁻ → Nb_Si(0)", "centre": "attractive", "energy_released_eV": {"HSE06": 3.21, "DD-r²SCAN": 3.95, "HISS": 3.75, "r²SCAN": 2.94}, "barrier_on_the_curves_eV": {"HSE06": "over 2.5", "DD-r²SCAN": "over 2.5", "HISS": "over 2.5"}, "Marcus's_barrier_eV": {"HSE06": 2.18, "DD-r²SCAN": "over 2.5", "HISS": "over 2.5", "r²SCAN": 1.86}, "emitted_light_eV": {"HSE06": 2.5, "DD-r²SCAN": 3.21, "HISS": 2.98, "r²SCAN": 2.26}, "its_width_at_0_K_eV": {"HSE06": 0.54, "DD-r²SCAN": 0.56, "HISS": 0.57, "r²SCAN": 0.52}, "absorbed_light_that_frees_the_carrier_eV": {"HSE06": 3.93, "DD-r²SCAN": 4.7, "HISS": 4.53, "r²SCAN": 3.63}, "doubts_on_the_cross_section": "In HSE06 the capture releases over three times its relaxation energy, where one vibration gives far too little, and other routes usually take over. An attractive centre often captures much faster through its hydrogen-like states.", "direct_multiphonon_cross_section_at_300_K_cm²": {"HSE06": "under 1e-24", "DD-r²SCAN": "under 1e-24", "HISS": "under 1e-24", "r²SCAN": 3.1e-24}, "in_HSE06": {"coupling_eV_per_u½Å": 0.031, "coupling_taken_at": "Nb_Si(0)", "Sommerfeld_factor_at_300_K": 14.0}}, "hole_capture": {"reaction": "Nb_Si(0) + h⁺ → Nb_Si(+1)", "centre": "neutral", "energy_released_eV": {"HSE06": 2.55, "DD-r²SCAN": 3.0, "HISS": 2.87, "r²SCAN": 2.05}, "Marcus's_barrier_eV": {"HSE06": 1.18, "DD-r²SCAN": 1.69, "HISS": 1.42, "r²SCAN": 0.68}, "emitted_light_eV": {"HSE06": 1.83, "DD-r²SCAN": 2.25, "HISS": 2.1, "r²SCAN": 1.36}, "its_width_at_0_K_eV": {"HSE06": 0.54, "DD-r²SCAN": 0.56, "HISS": 0.57, "r²SCAN": 0.53}, "absorbed_light_that_frees_the_carrier_eV": {"HSE06": 3.26, "DD-r²SCAN": 3.75, "HISS": 3.64, "r²SCAN": 2.73}, "doubts_on_the_cross_section": "In HSE06 the capture releases over three times its relaxation energy, where one vibration gives far too little, and other routes usually take over.", "direct_multiphonon_cross_section_at_300_K_cm²": {"HSE06": 4.1e-23, "DD-r²SCAN": "under 1e-24", "HISS": 2.1e-24, "r²SCAN": 1.8e-20}, "in_HSE06": {"coupling_eV_per_u½Å": 0.0098, "coupling_taken_at": "Nb_Si(+1)", "Sommerfeld_factor_at_300_K": 1.0, "coefficient_at_300_K_cm³_per_s": 4.8e-16, "cross_section_cm²": {"150 K": 2.3e-23, "450 K": 1.3e-22}, "its_activation_energy_near_300_K_eV": 0.05}}, "agreement_between_methods": {"the_level_lies": {"in the gap's lower half": "HSE06, DD-r²SCAN, HISS and r²SCAN"}, "the_lower_barrier_on_the_curves_is": {"the hole's": "HSE06, DD-r²SCAN, HISS and r²SCAN"}, "the_electron's_capture_is": {"inverted": "HSE06, DD-r²SCAN, HISS and r²SCAN"}, "the_hole's_capture_is": {"inverted": "HSE06, DD-r²SCAN, HISS and r²SCAN"}, "range_of_λ_among_the_hybrids_as_percent_of_its_mean": 8}, "atoms_in_HSE06": {"orbital_that_takes_the_carrier": "By Löwdin's projections at x = 0.5 and one k-point, which can make like atoms differ, it has 73% on Nb1 (mostly d) and 8% on N4 (mostly p), and 1% on the half of the atoms that is furthest from the defect.", "bonds_and_near_distances_that_change_most_Å_from_+1_to_0": ["N5–Nb1 2.874 → 2.759", "N4–Nb1 1.915 → 2.021", "N3–Nb1 1.906 → 1.955", "Si3–N4 1.755 → 1.712", "Si2–N4 1.755 → 1.711", "Si1–N3 1.730 → 1.689"], "columns": "atom | place at x = 0, in Å from the defect's middle | move to x = 1, in Å | moments at x = 0 and 1, in μB | Bader charges likewise", "nearest_atoms": ["Nb1 | 0.00 0.00 0.00 | 0.10 -0.03 0.00 | 0.00 0.70 | 2.52 2.22", "N1 | 0.79 0.55 1.64 | 0.01 0.00 0.07 | 0.00 0.02 | -2.06 -2.14", "N2 | 0.79 0.55 -1.64 | 0.02 0.00 -0.07 | 0.00 0.02 | -2.06 -2.14", "N3 | -0.37 -1.87 0.00 | 0.01 -0.06 0.00 | 0.00 0.03 | -2.06 -2.14", "N4 | -1.76 0.75 0.00 | 0.01 0.03 0.00 | 0.00 0.05 | -2.05 -2.18", "N5 | 2.36 -1.64 0.00 | -0.01 0.01 0.00 | 0.00 0.00 | -2.38 -2.37", "Si1 | 1.07 -2.82 0.00 | -0.01 -0.01 0.00 | 0.00 0.01 | 3.19 3.19", "Si2 | -2.58 1.18 1.49 | 0.03 0.00 -0.03 | 0.00 0.01 | 3.19 3.19", "Si3 | -2.58 1.18 -1.49 | 0.03 0.00 0.03 | 0.00 0.01 | 3.19 3.19"]}, "curves_in_HSE06": {"columns": "x | Q in u½Å | the cell's energy in eV above its own minimum, of Nb_Si(+1) | of Nb_Si(0). Brackets mark a point that the curve leaves out, as one charge's electrons are changing their state there or before it, and a dash one that wasn't obtained.", "points": ["-2.11 | -2.71 | 2.613 | 4.886", "-1.57 | -2.02 | 1.411 | 3.338", "-1.05 | -1.34 | 0.609 | 2.114", "-0.52 | -0.66 | 0.145 | 1.163", "0.00 | 0.00 | 0.000 | 0.505", "0.25 | 0.32 | 0.033 | 0.284", "0.50 | 0.64 | 0.130 | 0.126", "0.75 | 0.96 | 0.291 | 0.032", "1.00 | 1.28 | 0.512 | 0.000", "2.10 | 2.69 | 2.168 | 0.598", "2.68 | 3.43 | 3.478 | 1.398", "3.29 | 4.22 | 5.161 | 2.598"]}, "host_crystal": {"primitive_cell_Å": ["0.0000 0.0000 -2.9061", "3.8027 -6.5865 0.0000", "-7.6055 0.0000 0.0000"], "supercell_matrix": [[0, 2, 1], [0, 1, -1], [-4, -1, 0]], "nearest_image_Å": 13.2, "means_over_directions_in_r²SCAN": {"optical_permittivity": 4.02, "static_permittivity": 7.75, "mean_longitudinal_optical_phonon_meV": 130}, "masses_of_one_band_and_valley_in_HSE06": {"electron": {"density_of_states": 0.71, "harmonic_mean": 0.47}, "hole": {"density_of_states": 1.0, "harmonic_mean": 0.96}}}, "run_times": ["HSE06 relaxation and search for lower electronic states in our DFT code, 3 runs (168 atoms): 15 to 24 s each on one H200.", "HSE06 in our DFT code: both charges' relaxations, the points of both curves, and the searches for lower electronic states (168 atoms): 125 s on one H200.", "HSE06 relaxation of the perfect supercell, and band edges in the primitive cell, in our DFT code (168 atoms): 27 s on one H200.", "HSE06 electron–phonon couplings with the band edges in our DFT code (168 atoms): 90 s on one H200.", "DD-r²SCAN in our DFT code: both charges' relaxations, the points of both curves, and the searches for lower electronic states (168 atoms): 197 s on one H200.", "DD-r²SCAN relaxation of the perfect supercell, and band edges in the primitive cell, in our DFT code (168 atoms): 17 s on one H200.", "HISS in our DFT code: both charges' relaxations, the points of both curves, and the searches for lower electronic states (168 atoms): 180 s on one H200.", "HISS relaxation of the perfect supercell, and band edges in the primitive cell, in our DFT code (168 atoms): 37 s on one H200.", "r²SCAN in our DFT code: both charges' relaxations, the points of both curves, and the searches for lower electronic states (168 atoms): 312 s on 32 vCPUs (AMD EPYC).", "r²SCAN relaxation of the perfect supercell, and band edges in the primitive cell, in our DFT code (168 atoms): 12 s on 32 vCPUs (AMD EPYC)."]}